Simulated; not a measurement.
{"formula": "ZrFe4Si2", "space_group": "Pnnm", "property": "phonon-limited electrical resistivity", "method": {"name": "An attempt at harmonic phonons and their coupling to each spin's electrons by linear response in PBEsol, without spin–orbit coupling, and then at the Boltzmann equation with the spins held as they came out, whose result our own script scales to the converged plasma energies", "program": "dft"}, "notes": ["Magnons and disorder of the spins are left out. They add to the resistivity and mix the two spins' currents, the more so the nearer the ordering temperature is, which isn't calculated here.", "These numbers are for spins that are held in order, which can itself make directions differ. If the real crystal orders only below 300 K, or not at all, then at 300 K its current isn't polarised, and any disordered moments may scatter more than the phonons do.", "It's in PBEsol since we don't run r²SCAN's linear response on magnets.", "The remaining notes are on the crystal's structure and ground state.", "r²SCAN puts the magnetic metals Cr, Fe and Co too low in energy beside many of their compounds, so one that has been made can seem unstable, most of all where that element is among its competing phases.", "r²SCAN can give a metal moments that are too large, or that the real one lacks, and can choose the wrong order."], "caution": "Some of these results are doubtful; see the notes after them.", "structure": {"cell": {"a": 6.433, "b": 7.384, "c": 3.958}, "sites": [["Zr", "2a", 0, 0, 0], ["Fe", "4g", 0.1445, 0.3772, 0], ["Fe", "4g", 0.431, 0.1512, 0], ["Si", "4g", 0.2564, 0.6875, 0]], "relaxed_in": "r²SCAN", "starting_structure": "a calculated one from the Materials Project"}, "values": {"resistivity_300K_microohm_cm": null}, "ground_state": {"method": "r²SCAN", "program": "dft", "energy_above_hull_meV_per_atom": 19, "magnetic_order": "ferromagnetic"}, "notes_on_the_results": {"notes": ["No value is given. PBEsol loses or turns 67% of its moments, so the response would be of another state than the ground state's. Either state may be the real one.", "The run's numbers follow all the same. They may be far off.", "The DFT code relaxed the crystal again in PBEsol, starting from the ground state's magnetic order, where its volume is 8.8% smaller, its cell's proportions change by 15%, its atoms move by up to 0.28 Å and its space group becomes P4_2/mnm. The moments within its atoms' spheres are 66% below the ground state's, and its net moment is 3.00 μB per formula unit, against the ground state's 9.28. Linear response gave its harmonic phonons and their coupling to each spin's electrons, on a mesh that stands for a supercell 12 Å wide.", "With the spins held as they came out, the Boltzmann equation gives a perfect crystal 53.3 μΩ cm from phonons at 300 K, as the inverse of its mean conductivity. It is 63.4 in the plane of a and b, and 40.5 along c. The mean free path, weighted by the current, is 3.44 nm.", "Carriers, in PBEsol: those of the majority spin have a plasma energy of 1.80 eV and 0.33 states per eV per atom, with λ = 0.31 and λ_tr = 0.31. Those of the minority have a plasma energy of 2.06 eV and 0.33 states per eV per atom, with λ = 0.43 and λ_tr = 0.40. λ_tr counts each collision by how much it turns the current.", "By Ziman's formula, each spin's conductivity goes as its plasma energy squared over λ_tr. If only phonons scatter, and no collision flips a spin, the current's spin polarisation is then 0% in the mean over directions, and runs from −25% to +19% with the direction.", "By Drude's formula, the resistivity is scaled from the plasma energies on the Fermi surface's mesh to the converged ones. On half as many points along each axis of that mesh, it differs by up to 7%. For a spin that carries much of the current, the density of states on the mesh for the Fermi surface is 4% below the converged one, so λ is probably about as much too low. The phonons' own mesh wasn't refined. At q = (0.5, 0, 0) and q = (0.5, 0, 0.5) in the reciprocal axes of the cell that it relaxes to, in another space group, where a distortion would double the primitive cell, the phonons are merely interpolated, so an instability there could be missed.", "The remaining notes are on the crystal's structure and ground state.", "The crystal's relaxation began in space group P4_2/mnm with 14 atoms in the primitive cell, and didn't keep that symmetry."], "on_the_method": {"known_error": "It leaves out magnons and disorder of the spins, and in our tests it gave 0.24 to 0.79 times the measured resistivities of seven magnets that are ordered at 300 K, and Fe's current a polarisation of 21%, against 77% measured in a film (arXiv:2412.20531). Those runs had passed the checks that this one failed."}}, "run_times": {"this_property": ["PBEsol single point (14 atoms, 54 k-points, spin-polarised): 11 s on 4 vCPUs (AMD EPYC).", "PBEsol relaxation, 3 runs (14 atoms, spin-polarised): from 14 s (224 k-points, 4 steps) to 25 s (224 k-points, 8 steps) on 16 vCPUs (AMD EPYC), summing to 63 s.", "PBEsol DFPT electron–phonon coupling with its ground state and Boltzmann resistivity (14 atoms, 216 k-points, 8-point q-mesh, 4,096-point fine k- and q-mesh, spin-polarised): 43 min on 60 vCPUs (Intel Xeon).", "Together these used 43 vCPU-hours."]}}